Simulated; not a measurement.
{"material": "amorphous Zr₅₀Nb₂₉Ta₂₁", "family": "amorphous metals", "design": {"base": "Zr", "second": "Nb", "second_percent": 29, "third": "Ta", "third_percent": 21, "fourth": null, "fourth_percent": 0}, "nominal_atomic_percent": {"Nb": 29.0, "Ta": 21.0, "Zr": 50.0}, "method": "One cell of this glass, which learned potentials quenched from the melt and DFT then relaxed. One cell's values scatter about the glass's. So fast a quench leaves more disorder than a real glass has, and the composition may really crystallise or unmix. VASP then calculated the cells in r²SCAN at one k-point, without spin. A cell counts as relaxed if no force is over 0.15 eV/Å. For the moduli, our DFT code relaxed the atoms of this cell further, to a tolerance of 0.01 eV/Å, in r²SCAN at one k-point, at VASP's volume and with spin treated as in VASP. No atom moved by more than 0.03 Å. Our DFT code then relaxed the atoms again under each of six strains, at ±1%. A cell gives no moduli if an atom then moves by over 0.15 Å. One k-point is coarse for a metal, so a finer mesh could move the moduli either way. The moduli are Voigt's averages, an upper bound. Neighbours are counted within the mean of their solid-angle shells, and their means are over the atoms. The mean bond length averages each kind of bond's median. The formation energy is from the elements' crystals and molecules, whose runs had their own cutoff and k-meshes, with no correction.", "check_against_measurements": {"summary": "Against measurements on amorphous metals, this method's mean error, and its root-mean-square error in a change, were: density 3% high and 9% (31 cases); Young's modulus 9% low and 17% (58 cases, and 2 with no value). Over amorphous materials of all sorts, they were 1% high and 2% for 50 bond lengths, and 1% high and 13% for 53 coordination numbers. No formation energy or thermal conductivity was compared. Magnetisations were compared almost only for alloys rich in Fe, Co and Ni. The spins start parallel, so a dilute alloy can keep a moment here and really be no ferromagnet, as Co₄₅Y₅₅ did, with 0.12 T. Moduli for which DFT relaxed the atoms under strain, as here, weren't compared with measurements. In those that were, a learned potential proposed how the atoms shift, which relaxes them less fully, and so gives stiffer values. So this record's method is probably further below measured moduli, on average, than that comparison shows.", "properties": {"density": {"bar": "missed, with an error in a change of 9%, against a bar of 5.5% and 80% for predicting no change", "least_change_taken_as_resolved": "10%"}, "Young's modulus": {"bar": "unchecked", "least_change_taken_as_resolved": "22%"}}}, "known_limit": "The mean bond length averages each kind of bond's median length, by their numbers. So it isn't a true mean, and can't show a tail of long bonds.", "atoms_in_the_cell": {"Nb": 29, "Ta": 21, "Zr": 50}, "density_g_per_cm3": 8.816, "youngs_modulus_gpa": 64.755, "mean_coordination": 12.64, "mean_bond_length_angstrom": 3.117, "formation_energy_ev_per_atom": 0.177, "bulk_modulus_gpa": 119.435, "shear_modulus_gpa": 22.969, "failures": [], "structure_from_the_learned_potential": {"cubic_cell_side_angstrom": 12.796, "positions_angstrom": {"Nb": [[9.098, 3.512, 12.202], [0.569, 4.906, 10.75], [2.971, 7.807, 6.344], [4.445, 3.011, 4.668], [7.565, 6.792, 8.966], [1.962, 6.743, 1.602], [4.683, 5.873, 6.3], [1.9, 11.596, 0.936], [1.315, 9.165, 12.15], [0.631, 2.0, 10.89], [6.368, 10.424, 0.121], [3.179, 11.097, 3.314], [9.519, 9.31, 1.935], [10.544, 7.695, 8.011], [2.63, 6.64, 11.629], [11.553, 7.166, 2.499], [3.015, 0.691, 9.574], [1.101, 3.113, 8.474], [4.686, 12.318, 1.094], [5.387, 0.366, 3.554], [9.066, 0.71, 4.916], [8.951, 2.106, 7.639], [5.324, 0.619, 11.33], [3.091, 4.727, 3.265], [6.499, 11.257, 5.783], [12.655, 6.424, 0.097], [6.285, 3.265, 11.657], [6.075, 1.926, 9.017], [6.075, 8.218, 5.407]], "Ta": [[7.272, 2.329, 3.22], [7.121, 1.14, 0.605], [11.257, 0.5, 8.889], [11.253, 8.982, 12.504], [0.182, 1.243, 0.965], [10.304, 11.016, 10.35], [11.029, 0.881, 11.695], [8.061, 3.99, 9.681], [7.328, 4.448, 1.301], [2.735, 1.038, 12.397], [0.889, 7.229, 4.242], [1.831, 3.86, 0.427], [11.401, 12.553, 5.936], [7.362, 5.927, 11.631], [4.092, 10.203, 5.834], [12.33, 5.453, 8.294], [11.926, 11.485, 0.499], [0.764, 12.435, 3.688], [0.321, 7.795, 7.012], [11.737, 3.66, 12.773], [10.984, 3.178, 9.811]], "Zr": [[8.578, 8.631, 11.278], [3.814, 9.077, 0.877], [0.335, 4.429, 2.909], [9.077, 11.484, 0.002], [6.701, 4.23, 6.99], [7.845, 12.033, 2.683], [11.378, 5.733, 5.265], [3.77, 2.974, 7.555], [11.677, 10.434, 7.858], [2.314, 9.971, 8.469], [3.372, 3.456, 10.801], [0.549, 11.757, 10.732], [11.61, 2.76, 6.674], [5.158, 8.62, 8.152], [5.326, 8.155, 11.131], [1.419, 2.275, 5.314], [1.047, 0.073, 7.544], [4.627, 5.639, 0.452], [10.364, 5.998, 10.606], [3.461, 0.231, 5.712], [9.615, 6.529, 0.548], [9.773, 1.47, 1.532], [8.706, 7.166, 3.491], [3.801, 7.801, 3.596], [1.687, 5.065, 6.032], [8.218, 9.451, 8.037], [8.934, 3.761, 4.973], [8.362, 6.889, 6.141], [3.72, 10.945, 11.17], [12.748, 8.092, 10.011], [7.03, 11.056, 10.334], [0.575, 9.446, 2.287], [8.812, 10.236, 5.052], [9.676, 4.901, 7.669], [6.452, 1.385, 6.086], [6.773, 7.669, 1.21], [8.65, 12.23, 7.729], [11.205, 8.814, 4.982], [5.238, 5.326, 9.582], [2.459, 6.315, 8.772], [5.986, 9.93, 3.112], [2.573, 1.517, 2.659], [8.493, 1.073, 10.495], [10.907, 11.581, 3.208], [4.784, 2.766, 1.403], [1.129, 10.236, 5.46], [5.036, 11.901, 8.255], [11.597, 1.896, 3.743], [6.117, 5.319, 3.708], [10.113, 4.423, 2.425]]}}, "structure_relaxed_by_dft": {"cubic_cell_side_angstrom": 12.77, "positions_angstrom": {"Nb": [[9.114, 3.496, 12.209], [0.587, 4.915, 10.728], [2.932, 7.785, 6.26], [4.323, 2.982, 4.622], [7.542, 6.824, 9.039], [1.959, 6.695, 1.564], [4.61, 5.934, 6.161], [1.936, 11.64, 0.867], [1.29, 9.224, 12.101], [0.735, 2.059, 10.83], [6.42, 10.321, 0.127], [3.166, 11.115, 3.317], [9.199, 9.256, 1.861], [10.479, 7.731, 8.118], [2.603, 6.627, 11.484], [11.434, 7.327, 2.577], [3.042, 0.744, 9.505], [1.123, 3.105, 8.436], [4.749, 12.303, 1.122], [5.456, 0.366, 3.597], [8.905, 0.586, 4.984], [8.999, 2.071, 7.543], [5.423, 0.625, 11.3], [3.045, 4.683, 3.186], [6.495, 11.276, 5.906], [12.631, 6.446, 0.169], [6.364, 3.248, 11.696], [6.046, 1.94, 9.023], [6.052, 8.221, 5.33]], "Ta": [[7.444, 2.334, 3.112], [7.191, 1.116, 0.63], [11.313, 0.507, 8.821], [11.224, 9.026, 12.601], [0.274, 1.309, 0.876], [10.429, 10.977, 10.361], [11.069, 0.865, 11.628], [8.043, 4.009, 9.701], [7.282, 4.544, 1.352], [2.85, 1.115, 12.33], [0.837, 7.119, 4.205], [1.869, 3.889, 0.421], [11.394, 12.489, 5.881], [7.348, 5.965, 11.679], [4.101, 10.21, 5.809], [12.281, 5.469, 8.295], [11.953, 11.549, 0.538], [0.633, 12.338, 3.516], [0.329, 7.795, 7.014], [11.724, 3.684, 12.682], [10.968, 3.154, 9.764]], "Zr": [[8.602, 8.636, 11.331], [3.779, 9.132, 0.868], [0.27, 4.349, 2.905], [9.078, 11.503, 12.714], [6.623, 4.312, 7.052], [7.925, 11.992, 2.638], [11.291, 5.743, 5.302], [3.77, 3.046, 7.502], [11.677, 10.404, 7.827], [2.301, 9.818, 8.541], [3.46, 3.49, 10.752], [0.632, 11.845, 10.726], [11.636, 2.822, 6.684], [5.136, 8.548, 8.103], [5.254, 8.181, 11.085], [1.33, 2.146, 5.225], [1.108, 12.764, 7.512], [4.577, 5.66, 0.421], [10.363, 5.959, 10.667], [3.467, 0.292, 5.642], [9.618, 6.525, 0.634], [9.94, 1.331, 1.486], [8.575, 7.112, 3.524], [3.784, 7.751, 3.529], [1.652, 4.963, 5.972], [8.147, 9.405, 8.025], [8.84, 3.781, 5.027], [8.34, 6.904, 6.18], [3.721, 10.984, 11.131], [12.722, 8.047, 10.03], [6.963, 11.003, 10.285], [0.706, 9.421, 2.276], [8.762, 10.221, 5.083], [9.644, 4.895, 7.696], [6.433, 1.528, 6.042], [6.62, 7.641, 1.278], [8.704, 12.132, 7.763], [11.077, 8.745, 5.145], [5.208, 5.382, 9.609], [2.446, 6.284, 8.701], [5.973, 9.947, 3.088], [2.628, 1.449, 2.614], [8.523, 1.102, 10.43], [10.873, 11.205, 3.183], [4.814, 2.756, 1.354], [1.102, 10.199, 5.465], [4.917, 11.891, 8.248], [11.433, 1.84, 3.822], [6.063, 5.229, 3.767], [10.047, 4.364, 2.429]]}}, "run_times": ["tight r²SCAN relaxation in our DFT code, 5 runs (100 atoms): 34 to 229 s each on 16 vCPUs (AMD EPYC, Intel Xeon).", "r²SCAN relaxations in our DFT code at a strain of each sign, 21 runs (100 atoms): 71 to 256 s each on 16 vCPUs (AMD EPYC, Intel Xeon)."]}